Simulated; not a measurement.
{"material": "Fm-3m MgO(100) on Fm-3m Ir(100)", "what": "A dielectric film's permittivity, and the inverse capacitance of its ideal interface, calculated in r²SCAN+rVV10", "check_against_measurements": "The interface capacitance from this method failed its check against measurements, so it is only an ideal, abrupt interface's and shouldn't be taken for a real device's. On six measured capacitors it did worse than guessing, being about 60 m²/F too low for two of amorphous Al₂O₃, for which sapphire stood in, and from 7 too low to 9 too high for the others. The permittivities were far better than guessing, but also missed the bars that were set beforehand: the static one through a few crystals with soft modes, and the electronic one narrowly.", "cell": {"method": "Both lattices are from r²SCAN+rVV10 in VASP, and the electrode is strained to fit the film. This is the pair's smallest fit, whose faces needn't be those that would grow. The learned potential PET-MAD, with D3's dispersion, relaxed 32 placings and chose the endings and how the two lie. r²SCAN+rVV10 in our DFT code then relaxed the stack to 0.01 eV/Å, within any symmetry that it nearly had, and with the electrode's last 3 Å held where that potential left it. The DFT runs have no spin. It wasn't searched for unstable modes, and nothing tests whether the two would react.", "film": {"bulk_lattice_lengths_A": [4.185, 4.185, 4.185], "atoms": 88, "thickness_between_outer_atoms_A": 21.3, "plane_at_the_interface_before_relaxing": "4 Mg and 4 O"}, "electrode": {"bulk_lattice_lengths_A": [3.833, 3.833, 3.833], "atoms": 25, "thickness_between_outer_atoms_A": 7.9, "plane_at_the_interface_before_relaxing": "5 Ir", "strain_in_the_plane": "−2.3% and −2.3%"}, "shortest_distance_across": "2.24 Å, from the electrode's Ir to the film's O"}, "definitions": "The permittivity is along the film's normal. For a film of thickness t, 1/C per area is t/(ε ε₀) plus this one interface's inverse capacitance, and a capacitor's other interface adds its own. t counts from where the film would begin if all its atoms had the density of its middle, and each Å by which that plane is moved into the film adds 11.29/ε m²/F. A negative value only means that the film acts thinner than t. The added oxide thickness is the same quantity in Å of SiO₂. The electrode's imperfect screening is included. A small part of that, the Fermi level's rise within its bands, was worked out from its levels outside the program. Here t counts from 1.47 Å above the electrode's highest atom. Our DFT code's own output counts t from the input's dielectric_boundary, midway between the two sides, and lacks that small part, so it prints another value.", "with_relaxed_ions": {"method": "r²SCAN+rVV10, on 5×5 k-points with 0.15 eV of Gaussian smearing. A charged sheet over the film draws in 3×10¹² electrons per cm², and the values come from a straight line through the potential's change in the film. The ions relax in its field, at 0 K, with the film free along its normal and in shear but clamped in its plane. Constant forces cancel those that the first relaxation left.", "program": "Our DFT code (PAW, 500 eV)", "known_error": "The permittivity was a median of 4% from measurements at room temperature, on 39 crystals, but four of the five measured above 30 came out 18 to 110% too high. The inverse capacitance failed its check, and in trials on about 40 stacks a thicker film, a tighter relaxation or an electrode's finer k-mesh moved it by up to 0.8 m²/F, but for one that then fell into another structure.", "errors_from_the_lines_bend_and_any_leak_alone": {"permittivity": 0.02, "inverse_capacitance_m2_per_F": 0.02}, "static_permittivity": 9.78, "inverse_interface_capacitance_m2_per_F": -1.4, "added_oxide_thickness_A": -0.5}, "with_frozen_ions": {"method": "r²SCAN+rVV10, on 5×5 k-points with 0.15 eV of Gaussian smearing. A charged sheet over the film draws in 3×10¹² electrons per cm², and the values come from a straight line through the potential's change in the film. The ions are frozen.", "program": "Our DFT code (PAW, 500 eV)", "known_error": "The permittivity was 5% too high on average, against 36 measured crystals. This inverse capacitance wasn't compared with measurements. A k-mesh twice as fine moved it by up to 0.3 m²/F on ten electrodes. VASP repeated it within 0.5 on five of the six stacks that had a value in both codes.", "errors_from_the_lines_bend_and_any_leak_alone": {"permittivity": 0.004, "inverse_capacitance_m2_per_F": 0.06}, "electronic_permittivity": 3.02, "inverse_interface_capacitance_m2_per_F": -2.2, "added_oxide_thickness_A": -0.7}, "bulk_crystal": {"method": "The dielectric response of the film's bulk crystal in r²SCAN+rVV10, along the film's normal, at 0 K and in a fixed cell", "program": "our DFT code", "known_error": "Against measurements, the electronic value was 5% too high on average (41 crystals). The static one was a median of 5% off (43), but up to 60% too high where a mode is soft, and over three times too high in rutile.", "pressure_at_this_lattice_GPa": 1.3, "static_permittivity": 9.38, "electronic_permittivity": 3.01}, "structure": {"about": "As relaxed above. The first 88 atoms are the film's.", "cell_in_the_plane_A": [[5.918, 0.0], [0.0, 5.918]], "symbols": "Mg O Mg O Mg O Mg O Mg O Mg O Mg O Mg O Mg O Mg O Mg O Mg O Mg O Mg O Mg O Mg O Mg O Mg O Mg O Mg O Mg O Mg O Mg O Mg O Mg O Mg O Mg O Mg O Mg O Mg O Mg O Mg O Mg O Mg O Mg O Mg O Mg O Mg O Mg O Mg O Mg O Mg O Mg O Mg O Ir Ir Ir Ir Ir Ir Ir Ir Ir Ir Ir Ir Ir Ir Ir Ir Ir Ir Ir Ir Ir Ir Ir Ir Ir", "positions_A": "5.92 5.92 37.39; 1.48 1.48 37.43; 1.48 1.48 35.31; 2.96 5.92 35.30; 5.92 5.92 33.20; 1.48 1.48 33.21; 1.48 1.48 31.10; 0.00 0.00 31.10; 2.96 2.96 29.00; 1.48 1.48 29.00; 1.48 1.48 26.90; 0.00 2.96 26.90; 0.00 0.00 24.80; 1.48 1.48 24.80; 1.48 1.48 22.70; 2.96 0.01 22.70; 0.00 5.92 20.60; 1.48 1.48 20.60; 1.48 1.48 18.49; 0.02 5.90 18.50; 5.88 0.02 16.36; 1.48 1.48 16.43; 5.92 2.96 37.39; 1.48 4.44 37.43; 1.48 4.44 35.31; 2.96 2.96 35.30; 5.92 2.96 33.20; 1.48 4.44 33.21; 1.48 4.44 31.10; 0.00 2.96 31.10; 2.96 5.92 29.00; 1.48 4.44 29.00; 1.48 4.44 26.90; 0.00 5.92 26.90; 0.00 2.96 24.80; 1.48 4.44 24.80; 1.48 4.44 22.71; 2.96 2.96 22.70; 0.00 2.96 20.60; 1.48 4.44 20.62; 1.48 4.44 18.54; 0.02 2.98 18.50; 5.91 2.92 16.36; 1.48 4.44 16.13; 2.96 5.92 37.39; 4.44 1.48 37.43; 4.44 1.48 35.31; 5.92 5.92 35.30; 2.96 5.92 33.20; 4.44 1.48 33.21; 4.44 1.48 31.10; 2.96 0.00 31.10; 5.92 2.96 29.00; 4.44 1.48 29.00; 4.44 1.48 26.90; 2.96 2.96 26.90; 2.96 0.00 24.80; 4.44 1.48 24.80; 4.44 1.48 22.70; 5.92 0.01 22.70; 2.96 5.92 20.60; 4.44 1.48 20.59; 4.44 1.48 18.51; 2.94 5.90 18.50; 2.97 0.05 16.36; 4.44 1.48 16.51; 2.96 2.96 37.39; 4.44 4.44 37.43; 4.44 4.44 35.31; 5.92 2.96 35.30; 2.96 2.96 33.20; 4.44 4.44 33.21; 4.44 4.44 31.10; 2.96 2.96 31.10; 5.92 5.92 29.00; 4.44 4.44 29.00; 4.44 4.44 26.90; 2.96 5.92 26.90; 2.96 2.96 24.80; 4.44 4.44 24.80; 4.44 4.44 22.70; 5.92 2.96 22.70; 2.96 2.96 20.60; 4.44 4.44 20.60; 4.44 4.44 18.49; 2.94 2.98 18.50; 3.01 2.95 16.36; 4.44 4.44 16.43; 2.67 2.08 6.00; 2.07 0.30 7.87; 2.66 2.07 9.85; 2.07 0.27 11.81; 2.68 2.07 13.64; 3.85 5.63 6.00; 3.26 3.85 7.87; 3.85 5.62 9.85; 3.23 3.85 11.81; 3.86 5.64 13.64; 0.30 0.89 6.00; 5.62 5.03 7.87; 0.30 0.90 9.85; 5.65 5.03 11.81; 0.29 0.90 13.64; 1.48 4.44 6.00; 0.89 2.67 7.87; 1.48 4.44 9.83; 0.89 2.69 11.81; 1.48 4.44 13.89; 5.03 3.26 6.00; 4.44 1.48 7.87; 5.03 3.26 9.85; 4.44 1.48 11.81; 5.03 3.25 13.64"}, "run_times": ["structure search with the learned potential PET-MAD and D3 (113 atoms): 163 s on 16 vCPUs (Intel Xeon).", "r²SCAN+rVV10 relaxation of the stack in our DFT code (113 atoms): 162 s on 16 vCPUs (AMD EPYC).", "r²SCAN+rVV10 gating of the stack with frozen ions in our DFT code (113 atoms): 313 s on 16 vCPUs (AMD EPYC).", "r²SCAN+rVV10 gating of the stack with relaxed ions in our DFT code (113 atoms): 1,228 s on 16 vCPUs (AMD EPYC).", "r²SCAN+rVV10 dielectric response of the bulk crystal in our DFT code (2 atoms): 12 s on 16 vCPUs (AMD EPYC)."]}